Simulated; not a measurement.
{"formula": "Na2SrNpBr8", "space_group": "P2/m", "property": "band gap", "method": {"name": "HSE06, without phonons or spin–orbit coupling", "program": "dft", "known_error": "We have no test on such magnets, and in our tests on four magnetic dioxides of actinides HSE06 missed the measured gap by 0.3 eV on average."}, "notes": ["The least direct gap is taken within one spin.", "Spin–orbit coupling, which is left out, splits a partly filled f shell, and may change this gap markedly.", "Coordinates of k are in the reciprocal axes of the conventional cell.", "The remaining notes are on the crystal's structure and ground state.", "A partly filled 5f shell has several states in r²SCAN, and a calculation can end in one that is up to 0.1 eV per atom above the lowest, with another gap and another ranking of the magnetic orders.", "The ground state's moments on neptunium are the spins alone, without the orbital moments that spin–orbit coupling brings. The real moments on neptunium, and their order, may be quite different, or they may vanish.", "r²SCAN puts the filled 5f levels of neptunium too high and the empty ones too low, so the real gap may be much wider than r²SCAN's, as it was by 1.5 to 2 eV in our tests of three dioxides.", "r²SCAN+rVV10 can choose the wrong magnetic order, or give one to a crystal that really has none."], "caution": "The crystal's structure or ground state is in some doubt; see the notes after the results.", "structure": {"cell": {"a": 6.536, "b": 8.811, "c": 6.976, "beta": 91.8}, "sites": [["Na", "2i", 0, 0.241, 0], ["Sr", "1g", 0.5, 0, 0.5], ["Np", "1h", 0.5, 0.5, 0.5], ["Br", "2m", 0.2378, 0, 0.1547], ["Br", "2n", 0.2559, 0.5, 0.1702], ["Br", "4o", 0.2572, 0.2752, 0.6549]], "relaxed_in": "r²SCAN+rVV10", "starting_structure": "a calculated one from the Alexandria database"}, "values": {"band_gap_eV": 2.3, "gap_type": "between opposite spins", "valence_top_at": "Γ", "conduction_bottom_at": "zone-boundary point k = (0, 0, 0.5)", "least_direct_gap_eV": 2.32, "least_direct_gap_at": "zone-boundary point k = (0.5, 0, 0)", "band_gap_with_spin_orbit_eV": null}, "ground_state": {"method": "r²SCAN+rVV10", "program": "dft", "energy_above_hull_meV_per_atom": 59, "band_gap_eV": 1.15, "band_gap_with_spin_orbit_eV": 1.27, "magnetic_order": "ferromagnetic", "kind_of_order_is_decided_in_this_method": false}, "notes_on_the_results": {"notes": ["The valence top is in the minority spin, and the conduction bottom in the other.", "HSE06 with spin–orbit coupling isn't set up here for magnets. The change that the coupling makes in r²SCAN+rVV10 would leave a gap of 2.42 eV, but what it does to this partly filled shell there needn't hold in HSE06.", "The remaining notes are on the crystal's structure and ground state.", "The magnetic order is undecided, since the lowest states are too close to rank with confidence.", "The gap depends on the order: in r²SCAN+rVV10 and on the same k-points, another state, with opposed spins and no net moment, has a gap that is 0.06 eV wider."]}, "run_times": {"this_property": ["HSE06 single point with band energies, 2 runs (12 atoms, 24 k-points, bands at 5 k-points, spin-polarised): 5.4 to 7.4 min each on 16 vCPUs.", "PBEsol+U single point, 2 runs (12 atoms, 8 k-points, spin-polarised): 22 s to 2.8 min each on 4 vCPUs (Intel Xeon).", "PBEsol+U search for the lowest filling of the orbitals (12 atoms, 8 k-points, spin-polarised, light settings): 3.9 min on 4 vCPUs (Intel Xeon).", "Together these used 3.9 vCPU-hours."]}}